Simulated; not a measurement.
{"formula": "RbMo2O2F9", "space_group": "P2/c", "property": "relaxed structure and formation energy", "method": {"name": "r²SCAN+rVV10", "program": "dft", "known_error": "On layered crystals in our tests, it missed measured formation enthalpies by 0.08 eV per atom and volumes by 1.9% on average; but in 131 F-rich crystals, r²SCAN+rVV10, mostly without a U, made every volume smaller than the measured one, by 6% on average. Its competing phases and elements may have used any of our builds. Put on one zero, their energies agreed within 0.13 meV per atom in nine of ten, but about one magnetic run in fifty ended in another state."}, "notes": ["A learned potential took the relaxation's first steps, and DFT finished it. No distortion of lower symmetry was looked for, except any that an order of spins or orbitals brings, so the crystal may be unstable against one.", "The hull is built from a list of measured and predicted phases of these elements, in the same method. Most of those were relaxed by a learned potential and then loosely by DFT, which in a few left the potential's cell as it was.", "In our tests the cohesive energies of 22 transition metals missed by 0.4 eV per atom on average, and a compound carries its elements' errors in proportion.", "A label such as F1 counts that element's sites, in the structure's order.", "The formation energy is relative to bcc Rb, bcc Mo, O₂ molecules and F₂ molecules.", "Our list of phases has no other structure of this formula, so none was compared.", "In a wide-gap oxide of Ti, V, Nb, Ta, Mo or W, the gap in r²SCAN+rVV10 is typically 0 to 15% below the measured edge of absorption, by our tests."], "values": {"formation_energy_eV_per_atom": -2.789, "energy_above_hull_meV_per_atom": 0, "cohesive_energy_eV_per_atom": 4.68, "band_gap_eV": 4.09, "gap_is_direct": true, "least_direct_gap_eV": 4.09, "density_g_per_cm3": 3.97, "volume_Å3_per_atom": 14.35, "magnetic_order": "none", "dimensions_of_bonding": 2, "is_polar": false, "nearest_neighbours_Å": {"Mo–O": 1.66, "Mo–F": 1.86, "Rb–F": 2.86}, "neighbours": {"Rb": "12 F at 2.86 to 3.15 Å [RbF₁₂ anticuboctahedron]", "Mo": "1 O at 1.66 Å and 5 F (3 at 1.86, 1 at 1.87 and 1 at 2.19 Å) [MoOF₅ octahedron, uneven bonds, angles 79 to 100°]", "O": "1 Mo at 1.66 Å", "F1": "2 Mo at 2.19 Å (136° apart) and 2 Rb at 3.09 Å", "F2": "1 Mo at 1.87 Å and 2 Rb at 2.86 and 3.15 Å", "F3, F4 and F5": "1 Mo at 1.86 Å and 1 Rb at 2.88 to 2.91 Å"}, "shortest_distances_of_other_pairs_Å": {"Rb–Mo": 3.92}, "lowest_mixture_of_other_formulas": [{"formula": "MoOF4", "space_group": "P2_1/c", "share_of_atoms": 0.429, "formation_energy_eV_per_atom": -2.635, "structure_is_from": "the Materials Project"}, {"formula": "RbMoF7", "space_group": "Pa-3", "share_of_atoms": 0.321, "formation_energy_eV_per_atom": -2.883, "structure_is_by_analogy": true}, {"formula": "RbMoO2F3", "space_group": "Imma", "share_of_atoms": 0.25, "formation_energy_eV_per_atom": -2.708, "structure_is_from": "OQMD"}], "energy_above_that_mixture_meV_per_atom": -56}, "structure": {"cell": {"a": 5.57, "b": 5.108, "c": 14.696, "beta": 106.13}, "sites": [["Rb", "2e", 0, 0.1635, 0.25], ["Mo", "4g", 0.358, 0.2568, 0.6069], ["O", "4g", 0.2466, 0.3821, 0.4993], ["F", "2f", 0.5, 0.9017, 0.25], ["F", "4g", 0.11, 0.369, 0.6618], ["F", "4g", 0.1956, 0.0661, 0.0892], ["F", "4g", 0.3571, 0.0903, 0.9068], ["F", "4g", 0.444, 0.4627, 0.3361]], "relaxed_in": "r²SCAN+rVV10", "before_relaxation": {"source": "a guess, made by putting other elements into another crystal's structure, and relaxing or resizing it with learned potentials", "space_group": "P2/c", "cell": {"a": 5.674, "b": 5.213, "c": 15.076, "beta": 105.78}, "sites": [["Rb", "2e", 0, 0.1676, 0.25], ["Mo", "4g", 0.3623, 0.2576, 0.6096], ["O", "4g", 0.2535, 0.3784, 0.5045], ["F", "2f", 0.5, 0.8948, 0.25], ["F", "4g", 0.1176, 0.3727, 0.6621], ["F", "4g", 0.201, 0.0576, 0.0934], ["F", "4g", 0.3591, 0.0925, 0.9042], ["F", "4g", 0.4434, 0.4665, 0.3361]]}}, "notes_on_the_results": {"notes": ["Through its 1 O and 5 F, Mo shares a corner with 1 Mo (Mo–F–Mo 136°). That count leaves out Rb.", "The strongest bonds, judged by their lengths, form layers, and the shortest contact between those is F–F at 2.91 Å.", "The relaxed crystal is itself among the listed phases, one built by analogy with a form of RbW₂O₂F₉.", "No moments survive from a start with parallel spins.", "The band gap is direct, at the zone-boundary point k = (0, 0.5, 0). Here k is in the reciprocal axes of the conventional cell."]}, "run_times": {"relaxation_and_ground_state": ["The learned potential PET-MAD, first guess at the structure, which DFT may not use (28 atoms): 27 s on 4 vCPUs (AMD EPYC).", "r²SCAN+rVV10 single point (28 atoms, 24 k-points, spin-polarised): 17 s on 16 vCPUs (Intel Xeon).", "r²SCAN+rVV10 relaxation, 2 runs (28 atoms): 21 s (100 k-points, 2 steps) and 33 s (24 k-points, 11 steps) on 16 vCPUs (Intel Xeon).", "r²SCAN+rVV10 single point with band energies, 2 runs (28 atoms, 24 k-points): 13 s (bands at 16 k-points) and 28 s (bands at 81 k-points) on 16 vCPUs (Intel Xeon).", "Together these used 32 vCPU-minutes."]}}